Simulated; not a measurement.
{"formula": "NaPbB5O9", "space_group": "P2_1/c", "property": "point defect", "of": {"defect": "Mg on Na's site"}, "method": {"name": "r²SCAN supercell at one k-point, searched from several starting structures in PBEsol, corrected for its size, and set against HSE06's band edges", "program": "VASP 6.6.1, with our DFT code for the band edges and the permittivity, and pydefect 0.10.1 for the correction"}, "notes": ["Charges from +1 to −1 were calculated, in a supercell of 128 atoms whose images lie 9.4 Å apart. There, at one mean-value k-point, away from Γ, VASP relaxed twelve defect structures with PBEsol, and then, with r²SCAN, the best at each charge that the defect held. A relaxation stops, often at its first step in the second functional, once it is predicted to gain under 4 meV more in the first or 8 meV in the second, and that gain is counted. One that runs out of steps may have up to 50 meV left. The size correction (after Kumagai and Oba) uses a static permittivity of 6.2 to 10.6 by axis.", "Only the nearest neighbours are listed, so longer bonds may be left out. In such a compound of Pb, HSE06's gap may be too wide as well as too narrow, and the levels' depths err with it. The edges' error also passes into the formation energies of charged states, and of those with a shallow or localised carrier.", "The remaining notes are on the crystal's structure and ground state.", "The gap in r²SCAN is typically 20 to 30% too narrow, by our tests.", "With spin–orbit coupling a gap in r²SCAN is usually too narrow, so it needn't be nearer the real one than the gap without."], "caution": "Some of these results are doubtful; see the notes after them.", "structure": {"cell": {"a": 6.525, "b": 13.067, "c": 8.594, "beta": 104.74}, "sites": [["Na", "4e", 0.0351, 0.0886, 0.3704], ["Pb", "4e", 0.4107, 0.7112, 0.4442], ["B", "4e", 0.0449, 0.1516, 0.8535], ["B", "4e", 0.0806, 0.2455, 0.1178], ["B", "4e", 0.2934, 0.5516, 0.7538], ["B", "4e", 0.3349, 0.1129, 0.7257], ["B", "4e", 0.4105, 0.562, 0.1314], ["O", "4e", 0.0044, 0.6733, 0.4933], ["O", "4e", 0.0107, 0.7436, 0.7556], ["O", "4e", 0.0828, 0.5636, 0.7211], ["O", "4e", 0.2463, 0.1934, 0.6024], ["O", "4e", 0.267, 0.1287, 0.8706], ["O", "4e", 0.2722, 0.0139, 0.6492], ["O", "4e", 0.3334, 0.6526, 0.0731], ["O", "4e", 0.3715, 0.0426, 0.3181], ["O", "4e", 0.4309, 0.6264, 0.7312]], "relaxed_in": "r²SCAN", "starting_structure": "a measured one from the Crystallography Open Database"}, "values": {"host_band_gap_eV": 5.95, "stable_charges": [1, 0], "further_charges_may_be_stable": true, "transition_levels": [{"charges": "+1/0", "above_valence_band_eV": 4.19, "below_conduction_band_eV": 1.75, "kind": "electron localised at the defect"}], "formation_energy_with_fermi_level_at_valence_band_top_eV": {"+1": -2.05, "0": 2.15, "-1": 8.14}, "formation_energy_with_fermi_level_in_mid_gap_eV": 0.93, "growth_for_these_energies": {"favours_the_defect": "most", "chemical_potentials_from_elements_at_0_K_eV": {"Mg": -3.3, "Na": -2.02}, "in_equilibrium_with": ["elemental Pb", "solid PbB₄O₇ from the Materials Project", "solid Mg₂B₂O₅ from the Materials Project", "solid Na₂Mg₂B₁₂O₂₁ (structure by analogy)"]}, "unpaired_electrons": {"+1": 0, "0": 1}, "capture_of_a_carrier": {"charge_before": 0, "captures": "hole", "zero_phonon_line_eV": 4.19, "relaxation_energy_eV": 1.54, "mean_phonon_energy_meV": 54, "huang_rhys_factor": null, "classical_barrier_to_nonradiative_capture_eV": 1.14, "emission_peak_if_radiative_eV": 2.65, "emission_width_at_300_K_eV": 0.77}}, "ground_state": {"method": "r²SCAN", "program": "our DFT code", "energy_above_hull_meV_per_atom": 0, "magnetic_order": "none"}, "notes_on_the_results": {"notes": ["Aligned by the mean electrostatic potential, HSE06's valence-band top lies 0.61 eV below r²SCAN's, and its conduction-band bottom 0.26 eV above r²SCAN's, whose gap is 5.08 eV with the supercell's settings. These values leave out spin–orbit coupling, which narrows the ground state's gap by 0.43 eV. Unless it is said below, a deep level stays put while those edges move, so its depth changes by that edge's shift.", "At the level (+1/0) the electron is localised on a single Pb (one with 3 O neighbours). Its energy is taken from the orbital that it fills, in the distorted cell with that orbital empty, since r²SCAN would spread it out, and moves with the conduction-band bottom from r²SCAN to HSE06. It isn't known whether the defect can turn negative, since no starting structure put a second electron into the first one's distortion.", "At a charge of +1, it has 7 O at 2.15 to 2.74 Å and 1 B at 2.73 Å, where Na had 7 O at 2.38 to 2.70 Å and 1 B at 2.84 Å. At a charge of 0 the defect has the localised electron. 75% of its orbital is on one Pb. The Pb's 3 bonds to O, of 2.24 to 2.64 Å, change by between −0.02 and +1.02 Å. The Pb moves 0.33 Å relative to those neighbours.", "At a charge of −1 it or the atoms near it can rearrange, but the best such structure that was found misses being stable by 0.05 eV where it comes nearest: it has 6 O at 1.94 to 2.79 Å and 1 B at 2.74 Å, where Na had 7 O at 2.38 to 2.70 Å and 1 B at 2.84 Å (of which 1 O is now 3.07 Å away), and lies 0.3 Å off the site, and one O atom has moved 1.3 Å towards the defect's site.", "At a charge of 0 the defect can capture a hole from the valence-band top, which frees 4.19 eV. The atoms then move, by 9.2 amu^½ Å in mass-weighted distance, and give 1.54 eV to phonons, so the emission peaks at 2.65 eV. Of that relaxation, 0.34 eV is the correction for the cell's size, mostly for the ions' polarisation beyond it. The motion and its forces are only those within the cell. By the forces that set off that motion, the phonons' mean energy is 54 meV, and so the Huang–Rhys factor is 29. That makes the band 0.68 eV wide at half its height in the cold, and 0.77 eV at 300 K. The two states' parabolas cross 1.1 eV up, which is the classical barrier to capture without light. Any error in HSE06's gap passes into these energies. Stiff modes rule the phonons' mean energy, and far softer ones the atoms' motion, so that Huang–Rhys factor can't be trusted. The hole is taken from its band's edge, though by this method it first traps itself in this crystal, by 1.08 eV, which would lower the zero-phonon line by as much. In our tests in GaN, this method's emission peaks were 0.15 to 0.9 eV too low.", "By this method an electron also traps itself in the perfect crystal, by 0.92 eV, so no more than the rest of its depth binds it to the defect.", "O₂ is taken as no richer than at 1000 K and 1 bar, and all else is at 0 K. With the Fermi level less than 2.05 eV above the valence-band top its energy is below zero, so it would form until it had pushed the Fermi level back.", "The remaining notes are on the crystal's structure and ground state.", "The ground state's band edges weren't searched for again with spin–orbit coupling, so its gap with that may be too wide."], "on_the_method": {"known_error": "Twenty donors' levels were 0.15 eV from measured ones on average, but the seven deeper than 0.1 eV were 0.4 off and the worst 1.4; formation energies were 0.5 eV off for Schottky and Frenkel pairs, nearly all in halides, and a like calculation of neutral oxygen vacancies was 0.8 eV off."}}, "run_times": {"this_property": ["Our DFT code, r²SCAN single point (64 atoms, 20 k-points): 11 s on 16 vCPUs (AMD EPYC).", "Our DFT code, HSE06 single point with band energies (64 atoms, 8 k-points, bands at 1 k-point): 4.0 min on 32 vCPUs (AMD EPYC).", "Our DFT code, r²SCAN single point with band energies (64 atoms, 45 k-points, bands at 4 k-points): 17 s on 16 vCPUs (AMD EPYC).", "Our DFT code, r²SCAN DFPT Γ-point phonons, permittivity and Born charges with their ground state (64 atoms, 20 k-points, further k-points of its own for the field's response): 5.8 min on 16 vCPUs (AMD EPYC).", "pydefect, finite-size charge corrections, 18 runs: 2 to 10 s each on 4 vCPUs (AMD EPYC), summing to 65 s.", "Its runs, timed or not, include those on the perfect crystal, and any on an element, but not those behind its hull of competing phases."]}}